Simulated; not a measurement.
{"formula": "ScTiP", "space_group": "Pnma", "property": "orbital make-up of the electronic states", "method": {"name": "r²SCAN, with Löwdin's projections of the states", "program": "our DFT code", "known_error": "In our tests on 61 crystals, our DFT code and VASP agreed within 0.05 eV on a centre and 1 point on a share nine times in ten, but another choice of orbitals often changes a share by 10 to 60% of itself, and typically moves a centre by 0.1 eV, or by 0.3 for an early metal's d and 0.7 for a metal's p."}, "notes": ["Our DFT code projects the states on free atoms' orbitals, made orthogonal by Löwdin's method, and our own script averages over energy, so counts and shares are approximate.", "A shell's centre is the mean energy of the middle 80% of its filled states, over all its element's atoms, and its marks are the means around their 10% and 90% points. Its count includes its share of the bonds, so a formally empty shell has one too.", "Energies are from the Fermi level, and states are counted down to −17 eV. A shell may have gaps between its marks, so its centre is a mean and needn't be a level. Weight in a distant band can pull a mark far out, and the centre too.", "Densities of states are of both spins, and are converged to about 5%, except beside narrow peaks and in dips. Those at the Fermi level are averaged over about 0.1 eV, so beside a steep edge they take in its tail.", "The rest of the states lies in shells that aren't named, such as most elements' outer s, or in no orbital, as between the atoms. Most metals' empty p shells aren't projected on, so their neighbours' counts and shares take in part of that weight.", "The d shell of Sc is wide enough to take in part of the neighbours' states, so its weight in the filled states and at the Fermi level can be too high.", "The remaining notes are on the crystal's structure and ground state.", "r²SCAN can give a metal moments that are too large, or that the real one lacks, and can choose the wrong order."], "caution": "The crystal's structure or ground state is in some doubt; see the notes after the results.", "structure": {"cell": {"a": 6.789, "b": 3.655, "c": 8.06}, "sites": [["Sc", "4c", 0.0427, 0.25, 0.1646], ["Ti", "4c", 0.1284, 0.25, 0.5559], ["P", "4c", 0.2544, 0.25, 0.8602]], "relaxed_in": "r²SCAN", "starting_structure": "a calculated one from the Open Quantum Materials Database"}, "values": {"filled_shells": {"Sc 3d": {"electrons_per_atom": 2.0, "centre_eV": -1.85, "lower_mark_eV": -6.3, "upper_mark_eV": -0.3}, "Ti 3d": {"electrons_per_atom": 3.0, "centre_eV": -1.67, "lower_mark_eV": -4.9, "upper_mark_eV": -0.4}, "P 3p": {"electrons_per_atom": 4.0, "centre_eV": -3.96, "lower_mark_eV": -5.3, "upper_mark_eV": -2.6}}, "states_at_the_fermi_level_per_eV_per_atom": 0.46, "mean_states_per_eV_per_atom_in_ranges_from_the_fermi_level": {"−1.5 to 0 eV": 0.88, "−0.3 to 0 eV": 0.54, "0 to 0.3 eV": 0.62, "0 to 1.5 eV": 0.63}, "shares_at_the_fermi_level_percent": {"Ti 3d": 49, "Sc 3d": 37, "P 3p": 4, "the rest": 10}, "states_at_the_fermi_level_per_eV_per_atom_of_its_element": {"Sc 3d": 0.52, "Ti 3d": 0.68, "P 3p": 0.05}}, "ground_state": {"method": "r²SCAN", "program": "our DFT code", "energy_above_hull_meV_per_atom": 24, "magnetic_order": "antiferromagnetic"}, "notes_on_the_results": {"notes": ["Within 1.5 eV of the Fermi level the density of states, per eV and atom and averaged over about 0.1 eV, is highest (1.21) at −1.25 eV. It stays above half of that from −1.43 to −0.28 eV. Within 1.5 eV of the Fermi level it is lowest (0.20) at the lower end of that range.", "The remaining notes are on the crystal's structure and ground state.", "The crystal lies 24 meV per atom above another structure of this formula, one from Alexandria in space group P4/nmm."]}, "run_times": {"this_property": ["Our DFT code, r²SCAN single point with density of states (24 atoms, 160 k-points, 882-point k-mesh for the density of states, spin-polarised): 3.2 min on 16 vCPUs (AMD EPYC)."]}}